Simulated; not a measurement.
{"material": "amorphous SiO₂/largely crystalline HfO₂ with an oxide layer of 75% Ce and 25% Sr", "family": "dipole layers between amorphous silica and largely crystalline hafnia", "design": {"dopant": "Sr", "codopant": "Ce", "share": 75}, "added_cations_1e14_per_cm2": {"Ce": 5.44, "Sr": 1.81}, "method": "Learned potentials made this structure. NEP89 quenched the two films, and PET-MAD relaxed them, and then, with every mass set to 25 u, melted the middle of the stack at 5000 K, held it at 3200 K for 4.5 ps, cooled it to 1400 K in 9 ps and then to 100 K, and relaxed it. r²SCAN at 500 eV (PAW, Γ point, dipole correction) then relaxed it for up to 12 steps, towards 0.12 eV/Å. Atoms tagged 0 stayed where the potentials put them, and those tagged 2 moved as one body. The undoped stacks' and crystalline oxides' values were calculated beforehand in the DFT code, with the same PAW files. A threshold shift is the vacuum step of a blank, which is the same stack with a layer of HfO₂, less this stack's.", "check_against_measurements": "This method missed its check: for six elements, differences between mean shifts were 0.32 V off, where 0.25 was allowed and predicting no change gives 0.44. That supports a large change's direction, and not its size. The other quantities are unchecked. No measured shift was compared for Ce. Measured with Sr alone, in other stacks: the most negative of five caps of unknown dose (Kirsch et al., Applied Physics Letters, 2008), whose shifts were 0.25 to 0.6 V in size (Sivasubramani et al., VLSI Symposium 2007).", "limits": "There is no silicon channel, gate metal or fixed charge, and the layer was put at the interface by hand. The potentials have no explicit long-range electrostatics. PET-MAD's energies favour large dipoles more than r²SCAN's do, so it probably exaggerates differences between layers. The slab's free faces can set its gap. The melt's height is fixed by an assumed volume for each oxide, which the added thickness mostly repeats.", "note": "This is one small glass. Its step scatters from glass to glass by 0.6 to 1.2 V, depending on the layer, so only the mean of many is a prediction. A state's shares are as the DFT code divides it among the atoms, and another division would give other shares.", "zero_of_the_shifts": "The blank only adds HfO₂ to HfO₂, which should shift nothing, yet its vacuum step lies 0.26 ± 0.05 V from that of the stack with no layer, for an unknown cause. So the zero of these shifts is unsure by about that much, and those from the blank were mostly more negative than the measured ones.", "threshold_shift_of_all_cells_V": {"mean": -0.599, "standard_error": 0.063, "cells": 122, "mean_from_the_stack_with_no_layer": -0.347}, "r2SCAN": {"vacuum_step_hafnia_less_silica_eV": -0.58, "slab_gap_eV": 0.861, "highest_filled_state_shares": {"O": 0.95, "Si": 0.0, "Hf": 0.05, "Ce": 0.0, "Sr": 0.0}, "lowest_empty_state_shares": {"O": 0.03, "Si": 0.0, "Hf": 0.0, "Ce": 0.97, "Sr": 0.0}, "threshold_shift_V": -1.116, "largest_force_left_eV_per_angstrom": 0.118, "dopants": {"Ce": {"effective_coordination_number": 4.91, "oxygen_bond_angstrom": 2.227, "share_of_its_oxygens_on_Si": 0.6, "share_of_its_oxygens_on_Hf": 0.28}, "Sr": {"effective_coordination_number": 6.3, "oxygen_bond_angstrom": 2.577, "share_of_its_oxygens_on_Si": 0.54, "share_of_its_oxygens_on_Hf": 0.62}}, "Si_O_Si_bridges": 39, "oxygens_on_one_Si": 18, "O_O_bonds": 0}, "structure_from_the_learned_potentials": {"cell_angstrom": [10.5, 10.5, 29.0], "elements": "O O O O O Si Si O O O O O O O Si O O Si O O O Si Si Si Si O O Si O O O Si O Si O O O O O O O Si O O O Si O Si O O Si Si O O Si O Si O O Si Si O O O Si O Si O O Si O Si O O O O Hf Hf O Hf Hf O O O O O O O O Hf O O Hf Hf O Hf O Hf Hf O O O Hf O Hf Hf O Hf O Hf O O O O Hf O Hf Hf O Hf O Hf O Hf O O O O O O O O O O O O O O O Hf Hf Hf O O Ce O O Ce O O O O Ce O O Ce O O Ce Ce O O O Sr O Sr", "tags": "0001000011000001111000010111010011111001001001101011111011010011100111102112122122111112222121222111112112221121221212221112111222121122212121121111111111111111111111", "positions_angstrom": [[8.595, 2.858, 5.078], [7.49, 2.323, 7.389], [4.572, 2.184, 7.673], [1.919, 6.378, 11.782], [8.938, 7.068, 8.33], [7.246, 3.088, 5.98], [4.482, 1.883, 6.084], [7.182, 4.684, 6.262], [8.902, 1.343, 13.342], [5.235, 10.344, 8.926], [0.291, 10.341, 7.743], [3.583, 8.041, 5.627], [9.866, 8.601, 6.037], [5.073, 6.066, 6.191], [10.054, 2.414, 5.681], [10.419, 4.774, 11.239], [1.741, 2.587, 16.422], [4.892, 1.465, 9.137], [3.312, 5.048, 9.955], [5.875, 2.416, 5.4], [7.478, 7.368, 6.228], [3.532, 6.531, 6.231], [8.811, 2.454, 8.311], [4.604, 7.884, 13.084], [6.568, 6.095, 6.765], [8.973, 3.772, 9.155], [3.318, 1.041, 9.664], [3.322, 5.54, 11.538], [2.935, 6.519, 7.751], [6.34, 3.452, 12.973], [10.207, 0.818, 5.343], [3.209, 9.513, 6.214], [0.284, 3.141, 13.691], [8.588, 5.376, 16.494], [8.328, 4.355, 15.296], [0.664, 9.322, 12.546], [8.923, 1.135, 9.223], [2.65, 5.409, 5.417], [6.499, 6.269, 8.386], [5.821, 2.052, 10.298], [4.184, 0.282, 5.839], [2.167, 3.931, 5.958], [0.991, 5.977, 9.294], [8.343, 9.506, 7.856], [10.048, 2.59, 7.291], [7.699, 6.685, 9.395], [3.354, 4.253, 12.484], [9.527, 10.202, 8.753], [7.982, 5.522, 10.493], [0.786, 3.398, 5.255], [6.928, 0.45, 15.719], [9.946, 8.896, 11.583], [10.059, 9.552, 10.108], [10.061, 7.312, 11.229], [0.619, 6.175, 10.856], [2.064, 4.099, 7.592], [3.668, 9.911, 9.22], [3.336, 8.854, 13.415], [1.741, 9.798, 5.619], [9.003, 4.298, 10.654], [8.673, 8.107, 7.061], [3.147, 9.31, 7.817], [2.931, 1.459, 13.537], [5.833, 8.797, 12.462], [7.223, 8.067, 11.986], [3.262, 2.797, 5.553], [2.335, 5.307, 8.663], [7.204, 7.881, 10.359], [8.456, 9.131, 12.211], [9.999, 2.266, 12.568], [7.364, 6.726, 12.875], [0.245, 10.005, 6.153], [3.9, 2.734, 23.855], [7.815, 2.875, 19.7], [1.712, 7.83, 19.251], [1.458, 2.734, 23.915], [8.946, 1.062, 19.726], [2.607, 4.483, 23.49], [9.108, 7.983, 21.901], [8.838, 8.275, 16.317], [0.019, 6.232, 22.391], [9.148, 9.738, 23.851], [2.792, 5.264, 18.298], [10.043, 8.39, 17.916], [8.04, 4.801, 17.936], [4.964, 9.932, 20.193], [6.273, 0.769, 14.265], [9.148, 2.737, 23.854], [6.706, 2.735, 23.908], [2.606, 0.983, 23.489], [6.387, 0.985, 22.09], [2.033, 7.364, 16.74], [7.853, 4.484, 23.482], [3.99, 4.401, 19.737], [1.458, 9.731, 23.914], [0.021, 2.735, 22.385], [9.11, 0.991, 21.897], [1.121, 2.487, 18.347], [3.686, 1.013, 19.761], [7.921, 6.154, 20.122], [2.252, 5.689, 14.812], [4.68, 1.377, 18.049], [2.607, 7.982, 23.491], [9.864, 7.974, 14.718], [1.029, 6.262, 18.227], [5.269, 6.235, 22.381], [6.383, 4.485, 22.091], [7.854, 7.984, 23.483], [5.434, 4.379, 18.228], [6.363, 2.413, 18.338], [3.86, 0.985, 21.903], [3.664, 9.52, 17.825], [6.707, 6.236, 23.907], [3.9, 9.737, 23.861], [9.108, 7.923, 19.785], [3.858, 7.989, 21.904], [1.73, 9.248, 17.933], [7.856, 0.985, 23.48], [1.135, 0.984, 22.099], [0.022, 9.732, 22.384], [10.365, 6.254, 20.073], [9.158, 4.424, 19.766], [5.097, 2.668, 20.232], [5.269, 2.735, 22.382], [5.147, 6.042, 20.236], [9.995, 6.131, 16.7], [10.301, 2.67, 20.293], [1.133, 4.486, 22.104], [1.46, 6.232, 23.922], [3.903, 6.235, 23.858], [9.825, 9.761, 20.248], [6.708, 9.736, 23.909], [5.89, 9.941, 16.431], [1.858, 0.556, 18.955], [9.104, 4.491, 21.898], [3.856, 4.489, 21.901], [9.148, 6.234, 23.862], [7.426, 8.185, 18.634], [1.135, 7.979, 22.102], [5.636, 9.382, 18.354], [5.269, 9.736, 22.385], [6.483, 6.158, 18.742], [7.169, 0.495, 18.898], [6.385, 7.986, 22.092], [3.914, 6.144, 16.374], [4.703, 4.486, 15.311], [8.77, 3.047, 11.656], [2.345, 0.279, 11.937], [8.362, 10.168, 15.797], [0.196, 4.307, 18.401], [5.0, 7.112, 14.476], [1.519, 9.707, 15.856], [2.397, 3.623, 14.32], [5.186, 7.367, 17.76], [2.62, 2.873, 19.684], [6.475, 5.223, 14.126], [7.54, 6.655, 16.209], [0.574, 1.531, 11.621], [1.413, 8.02, 14.553], [6.858, 1.62, 12.348], [3.127, 9.173, 10.52], [7.091, 1.893, 16.501], [4.444, 6.638, 11.987], [3.688, 0.506, 15.757], [9.926, 1.414, 18.017], [9.584, 2.074, 15.656]]}, "structure_after_r2SCAN": {"cell_angstrom": [10.5, 10.5, 29.0], "elements": "O O O O O Si Si O O O O O O O Si O O Si O O O Si Si Si Si O O Si O O O Si O Si O O O O O O O Si O O O Si O Si O O Si Si O O Si O Si O O Si Si O O O Si O Si O O Si O Si O O O O Hf Hf O Hf Hf O O O O O O O O Hf O O Hf Hf O Hf O Hf Hf O O O Hf O Hf Hf O Hf O Hf O O O O Hf O Hf Hf O Hf O Hf O Hf O O O O O O O O O O O O O O O Hf Hf Hf O O Ce O O Ce O O O O Ce O O Ce O O Ce Ce O O O Sr O Sr", "tags": "0001000011000001111000010111010011111001001001101011111011010011100111102112122122111112222121222111112112221121221212221112111222121122212121121111111111111111111111", "positions_angstrom": [[8.595, 2.858, 5.078], [7.49, 2.323, 7.389], [4.572, 2.184, 7.673], [1.901, 6.327, 11.77], [8.938, 7.068, 8.33], [7.246, 3.088, 5.98], [4.482, 1.883, 6.084], [7.182, 4.684, 6.262], [8.932, 1.175, 13.11], [5.264, 10.322, 8.91], [0.291, 10.341, 7.743], [3.583, 8.041, 5.627], [9.866, 8.601, 6.037], [5.073, 6.066, 6.191], [10.054, 2.414, 5.681], [10.41, 4.751, 11.204], [1.678, 2.434, 16.237], [4.884, 1.439, 9.102], [3.307, 5.014, 9.93], [5.875, 2.416, 5.4], [7.478, 7.368, 6.228], [3.532, 6.531, 6.231], [8.811, 2.454, 8.311], [4.512, 7.84, 13.028], [6.568, 6.095, 6.765], [8.94, 3.793, 9.124], [3.333, 0.987, 9.646], [3.299, 5.483, 11.508], [2.935, 6.519, 7.751], [6.304, 3.326, 12.827], [10.207, 0.818, 5.343], [3.209, 9.513, 6.214], [0.249, 3.014, 13.583], [8.405, 5.134, 16.301], [8.24, 4.168, 15.044], [0.563, 9.331, 12.525], [8.923, 1.137, 9.231], [2.65, 5.409, 5.417], [6.499, 6.269, 8.386], [5.826, 2.061, 10.22], [4.184, 0.282, 5.839], [2.167, 3.931, 5.958], [0.989, 5.986, 9.282], [8.343, 9.506, 7.856], [10.048, 2.59, 7.291], [7.694, 6.687, 9.384], [3.37, 4.179, 12.414], [9.527, 10.202, 8.753], [7.976, 5.53, 10.488], [0.786, 3.398, 5.255], [6.836, 0.279, 15.519], [9.858, 8.864, 11.574], [10.013, 9.518, 10.105], [10.043, 7.283, 11.25], [0.601, 6.157, 10.838], [2.064, 4.099, 7.592], [3.709, 9.864, 9.211], [3.234, 8.791, 13.354], [1.741, 9.798, 5.619], [8.985, 4.299, 10.627], [8.673, 8.107, 7.061], [3.147, 9.31, 7.817], [2.89, 1.374, 13.42], [5.744, 8.752, 12.417], [7.136, 8.017, 11.964], [3.262, 2.797, 5.553], [2.335, 5.307, 8.663], [7.155, 7.874, 10.332], [8.366, 9.086, 12.184], [9.995, 2.192, 12.416], [7.265, 6.673, 12.832], [0.245, 10.005, 6.153], [3.772, 2.568, 23.608], [7.703, 2.673, 19.52], [1.565, 7.683, 19.048], [1.33, 2.567, 23.669], [8.83, 0.874, 19.496], [2.48, 4.316, 23.243], [8.98, 7.816, 21.654], [8.594, 8.065, 16.23], [-0.109, 6.066, 22.144], [9.021, 9.572, 23.604], [2.673, 5.162, 18.084], [9.937, 8.273, 17.684], [7.871, 4.451, 17.697], [4.834, 9.762, 19.949], [6.258, 0.645, 14.038], [9.02, 2.571, 23.607], [6.579, 2.569, 23.661], [2.479, 0.816, 23.242], [6.26, 0.819, 21.843], [1.821, 7.234, 16.531], [7.726, 4.318, 23.236], [3.88, 4.256, 19.501], [1.33, 9.565, 23.667], [-0.107, 2.568, 22.138], [8.982, 0.825, 21.651], [1.011, 2.328, 18.157], [3.592, 0.878, 19.558], [7.821, 5.987, 19.808], [2.128, 5.582, 14.671], [4.628, 1.13, 17.838], [2.479, 7.815, 23.244], [9.672, 7.788, 14.622], [0.888, 6.111, 18.03], [5.141, 6.069, 22.134], [6.256, 4.319, 21.844], [7.726, 7.818, 23.236], [5.287, 4.212, 17.973], [6.272, 2.265, 18.134], [3.732, 0.819, 21.657], [3.522, 9.288, 17.534], [6.58, 6.069, 23.66], [3.773, 9.571, 23.614], [9.003, 7.761, 19.547], [3.731, 7.822, 21.657], [1.572, 9.113, 17.741], [7.729, 0.819, 23.234], [1.008, 0.818, 21.853], [-0.105, 9.566, 22.138], [10.246, 6.08, 19.843], [9.037, 4.234, 19.526], [4.989, 2.515, 19.977], [5.142, 2.568, 22.135], [5.058, 5.867, 19.978], [9.72, 6.012, 16.616], [10.2, 2.498, 20.039], [1.006, 4.319, 21.857], [1.332, 6.066, 23.675], [3.775, 6.069, 23.611], [9.729, 9.591, 20.002], [6.58, 9.569, 23.662], [5.766, 9.762, 16.162], [1.783, 0.406, 18.738], [8.977, 4.324, 21.652], [3.728, 4.322, 21.654], [9.021, 6.068, 23.616], [7.369, 8.03, 18.284], [1.008, 7.813, 21.855], [5.5, 9.254, 18.117], [5.141, 9.569, 22.138], [6.373, 5.961, 18.466], [7.068, 0.315, 18.656], [6.257, 7.82, 21.845], [3.762, 6.118, 16.231], [4.557, 4.395, 15.141], [8.75, 3.03, 11.6], [2.288, 0.207, 11.851], [8.251, 9.975, 15.613], [0.074, 4.141, 18.152], [4.891, 7.048, 14.406], [1.343, 9.61, 15.667], [2.353, 3.517, 14.236], [5.068, 7.227, 17.594], [2.52, 2.728, 19.442], [6.311, 5.079, 13.972], [7.285, 6.358, 16.07], [0.575, 1.514, 11.435], [1.203, 7.903, 14.4], [6.88, 1.5, 12.183], [3.172, 9.108, 10.5], [7.0, 1.717, 16.292], [4.413, 6.592, 11.929], [3.558, 0.322, 15.588], [9.841, 1.216, 17.798], [9.526, 1.815, 15.463]]}, "run_times": ["melt and quench of 2 cells with the learned potential PET-MAD, 64 runs (166 atoms): 2,033 to 5,588 s each on 4 vCPUs (AMD EPYC, Intel Xeon).", "r²SCAN relaxation, 128 runs (166 atoms): 487 to 14,001 s each on 16 vCPUs (AMD EPYC, Intel Xeon).", "HSE06 single point, 4 runs (166 atoms): 531 to 1,068 s each on 16 vCPUs (AMD EPYC, Intel Xeon)."]}